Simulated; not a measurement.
{"property": "XPS core-level shifts at a defect", "host": "silicon", "formula": "Si", "space_group": "Fd-3m", "defect": "Nb on a site of Si", "symbol": "Nb_Si(+1)", "charge": 1, "series": ["Core-level shifts of the host's atoms around a guest on a site of Si in silicon"], "method": "Every value is calculated by DFT, and not measured, in the plane-wave PAW program VASP 6.6.1. The cell has 216 sites, on a lattice from r²SCAN in our DFT code, with one mean-value k-point, a cutoff of 320 eV and the PAW files Nb_sv and Si_GW. The start is the lowest state of this charge in an earlier search of many sites, shapes and spins, in r²SCAN and HSE06. Its relaxation is in the meta-GGA r²SCAN, as a closed shell. That state's bonds, charges and core levels are used to choose at most three atoms, within 5.5 Å of the defect. On that structure, r²SCAN, the screened hybrid HSE06 and the GGA PBEsol give each one's binding energy as the difference of two total energies (ΔSCF), without and with a whole core hole. Its electron leaves the cell, the valence electrons relax, and the atoms and the other core electrons are held. The hole has no spin, and there is no spin–orbit coupling. Such an energy holds a constant of the PAW file, so only its shift is given, from a reference in the same supercell. Our own code aligns each cell with the perfect one by its far atoms' core levels, and takes out the potential of a charged defect's images, as Kumagai and Oba's point charges (Phys. Rev. B 89, 195205) in the crystal's calculated static permittivity. The warm-ups start from neutral atoms' density, which in a charged cell draws a harmless warning from VASP's mixer (BRMIX).", "definitions": "A positive shift is to a higher binding energy. It's that between two peaks of one sample, with one Fermi level, in the limit of few defects. A defect that moves the Fermi level also moves all the peaks together, which isn't counted. A charged defect's own potential is counted, with no screening by free carriers or by a nearby defect of the other sign. The initial-state part is from the Kohn–Sham core level in the ground state, and the screening part is the rest, which is negative where the electrons screen the hole better than at the reference. The final state is the one that an SCF with a closed shell reached, and there are no satellites, widths or intensities. Few atoms lie beside a dilute defect, so a shift doesn't show that its peak could be seen. A small v is a vacancy.", "lab_check": "This method missed its lab check, whose mark was a mean miss of 25%. On 36 shifts of a host's atom with one or two known bonds changed, r²SCAN's mean miss was 0.63 eV, or 56% of the measured shifts' mean size (59% in HSE06 and 52% in PBEsol). Of the 34 that were measured at 0.3 eV or more, it gave 33 the right sign and 1 almost no shift, but it gave the smaller shift of Si–H in silicon the wrong sign. All are lines of O, C, Si, Ge or As, so no metal's line was checked, and none was measured at a lone defect in a bulk crystal. They are of the same bond at a surface, at an interface or in a film, where its strain, screening and charge differ. Our shift was too large in 13 of the 14 where our defect was charged (mostly O–H), and too small in 15 of the 22 where it was neutral. On 6 shifts between two forms of a guest, mostly in heavily doped or implanted samples, r²SCAN's mean miss was 2.55 eV (89%), with every sign right. Most of that miss is from two shifts in SiO₂ between forms of opposite charge, which it made about 2.5 times too large.", "known_error": "In our tests in r²SCAN, a cell about twice as large moved 35 shifts at 16 charged defects by a mean 0.02 eV (1.5% of their mean size) and at most 0.08, and 12 shifts at 6 neutral ones by a mean 0.04 eV (6%) and at most 0.15, at a deep defect in silicon. A cutoff of 600 eV with harder PAW files for the light elements moved 20 shifts by a mean 0.01 eV (0.7%). Like atoms' core levels in the perfect cells differ by up to 0.04 eV, and mostly by under 0.01, so a shift of under 0.1 eV means little. Searching 47 defects again, with three times the random moves, found a state that was over 0.1 eV lower at 5 of their 154 stable charges (3%), all in oxides.", "notes": ["With one k-point, atoms that should be alike beside a deep defect in silicon can differ in their places and shifts, and the most shifted of them is the one given. ", "In our tests on a few gas molecules, the frozen core of this PAW file for Si made Si 2p shifts about 10% larger than all-electron ΔSCF's in PySCF with bonds to F or Cl, and about 20% with bonds to O."], "lines": [{"line": "Nb 3d", "atom": "Nb1", "which": "the defect's own Nb", "neighbours_in_r²SCAN": "7 Si at 2.46 to 3.13 Å", "against": "the line of Nb_i(-1) in the same crystal", "no_value": {"r²SCAN": "With the core hole, the far atoms feel about half of the usual charge or less, by a rough test of ours. So unless a filled defect level is only polarised, the valence band may have given the defect much of an electron, leaving a hole spread over the cell, whose energy this cell can't give."}}, {"line": "Si 2p", "atom": "Si5", "which": "the Si whose bonds the defect changes most, or one of several such, which is on or near a site of its own, 2.8 Å from the nearest part of the defect", "neighbours_in_r²SCAN": "3 Si at 2.42 Å and 1 Nb at 2.77 Å", "against": "the line of Si in the perfect crystal", "shift_eV": {"r²SCAN": 0.22, "HSE06": 0.28, "PBEsol": 0.23}, "agreement_between_methods": "The three methods agree on the sign. They span 0.06 eV, or 25% of their mean size.", "parts_in_r²SCAN_eV": {"initial_state": 0.36, "screening": -0.14}, "alignment_and_images_included_in_r²SCAN_eV": 0.22, "reference_sites_in_r²SCAN": [{"neighbours": "4 Si at 2.36 Å"}]}, {"line": "Si 2p", "atom": "Si6", "which": "of the Si at and around the defect, the one with the largest initial-state shift, which is on or near a site of its own, 3.1 Å from the nearest part of the defect", "neighbours_in_r²SCAN": "4 Si at 2.36 to 2.43 Å and 1 Nb at 3.12 Å", "against": "the line of Si in the perfect crystal", "shift_eV": {"r²SCAN": 0.44, "HSE06": 0.47, "PBEsol": 0.42}, "agreement_between_methods": "The three methods agree on the sign. They span 0.05 eV, or 11% of their mean size.", "parts_in_r²SCAN_eV": {"initial_state": 0.52, "screening": -0.08}, "alignment_and_images_included_in_r²SCAN_eV": 0.22, "reference_sites_in_r²SCAN": [{"neighbours": "4 Si at 2.36 Å"}]}], "structure_in_r²SCAN": {"shape": "One Nb lies 0.87 Å from a 4-fold site of Si, with 7 Si at 2.46 to 3.13 Å.", "largest_force_eV_per_Å": 0.03, "triplet_above_the_closed_shell_at_this_structure_and_k_point_eV": 0.76, "nearest_and_most_shifted_atoms": {"columns": "atom, x, y and z (Å from the defect's middle), and initial-state shift (eV; Nb 3d and Si 2p) from its own site in the perfect crystal, or for one of the defect's own atoms from its reference", "rows": ["Nb1 0.000 0.000 0.000 +2.00", "Si2 0.885 0.883 2.117 +0.08", "Si3 0.881 -2.118 -0.884 +0.08", "Si4 -2.115 0.884 -0.891 +0.07", "Si5 -1.601 -1.604 1.598 +0.36", "Si6 2.177 2.174 0.519 +0.52", "Si7 2.175 -0.525 -2.180 +0.52", "Si8 -0.522 2.177 -2.184 +0.51", "Si9 0.839 3.568 -0.842 +0.38", "Si10 3.570 0.836 -0.843 +0.38", "Si11 0.838 0.836 -3.575 +0.38", "Si12 -0.543 2.290 3.306 +0.28", "Si13 -3.309 2.288 0.536 +0.28", "Si14 2.292 -0.544 3.306 +0.28", "Si15 2.291 -3.311 0.539 +0.28", "Si16 -0.541 -3.310 -2.294 +0.28", "Si17 3.555 3.553 1.889 +0.41", "Si18 3.554 -1.894 -3.558 +0.41", "Si19 -1.893 3.555 -3.560 +0.41"]}, "references": {"Nb_i(-1)": "One Nb lies between the sites, with 10 Si at 2.44 to 2.77 Å."}, "primitive_cell_Å": ["0.0000 2.7221 -2.7221", "-2.7221 -2.7221 0.0000", "0.0000 2.7221 2.7221"], "supercell_matrix": [[-3, -6, -3], [-3, 0, 3], [-3, 0, -3]], "nearest_image_Å": 16.3}, "run_times": ["r²SCAN relaxation in VASP, with core levels and a triplet's single point, 2 runs (216 to 217 atoms): 615 to 1,022 s each on 16 vCPUs (AMD EPYC).", "r²SCAN relaxation of the perfect cell in VASP, with core levels and Bader charges (216 atoms): 466 s on 16 vCPUs (AMD EPYC).", "r²SCAN single point in VASP, and its Bader charges in critic2 (216 atoms): 447 s on 16 vCPUs (Intel Xeon).", "r²SCAN single points without a core hole and with each, in VASP, from a semilocal warm-up, 3 runs (216 to 217 atoms): 488 to 1,097 s each on 16 vCPUs (AMD EPYC, Intel Xeon).", "HSE06 single point without a core hole, in VASP, from a semilocal warm-up, 2 runs (216 atoms): 1,059 to 1,251 s each on 16 vCPUs (AMD EPYC).", "HSE06 single point with a core hole, in VASP, from a semilocal warm-up, 3 runs (216 atoms): 870 to 1,733 s each on 16 vCPUs (AMD EPYC, Intel Xeon).", "PBEsol single points without a core hole and with each, in VASP, from a semilocal warm-up, 2 runs (216 atoms): 297 to 824 s each on 16 vCPUs (AMD EPYC).", "PBEsol single point without a core hole, in VASP, from a semilocal warm-up (216 atoms): 156 s on 16 vCPUs (AMD EPYC)."]}